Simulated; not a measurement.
{"formula": "Hf4AuInC2", "space_group": "P-6m2", "property": "plasma frequency and Fermi velocity", "method": {"name": "r²SCAN", "program": "The DFT code and BoltzTraP2 26.3.1", "known_error": "In our tests on 28 metals, its plasma frequencies missed the measured ones by 13% in the median and were mostly too high, most of all in the magnets Fe and FeSn, at 1.7 and 2.6 times the measured."}, "notes": ["BoltzTraP2 interpolated the bands from 735 irreducible k-points. The sums over the Fermi surface are at 300 K, without spin–orbit coupling. The plasma frequency is Drude's, unscreened. All electrons are taken to have one mean free path λ, which isn't calculated. Correlations that make electrons heavier are left out."], "structure": {"cell": {"a": 3.296, "c": 14.435}, "sites": [["Hf", "2g", 0, 0, 0.328], ["Hf", "2h", "1/3", "2/3", 0.1547], ["Au", "1a", 0, 0, 0], ["In", "1d", "1/3", "2/3", 0.5], ["C", "2i", "2/3", "1/3", 0.2438]], "relaxed_in": "r²SCAN", "starting_structure": "a calculated one from the Open Quantum Materials Database"}, "values": {"plasma_frequency_eV": 3.93, "rms_fermi_velocity_1e5_m_per_s": 3.98, "resistivity_times_mean_free_path_1e-16_ohm_m2": 14.3, "lowest_plasma_frequency_eV": 2.28, "highest_plasma_frequency_eV": 4.53, "resistivity_times_mean_free_path_along_best_axis_1e-16_ohm_m2": 10.9, "resistivity_times_mean_free_path_along_worst_axis_1e-16_ohm_m2": 38.1}, "ground_state": {"method": "r²SCAN", "program": "dft", "energy_above_hull_meV_per_atom": 55, "magnetic_order": "none"}, "notes_on_the_results": {"notes": ["The plasma frequency is 4.53 eV in the ab plane and 2.28 along c, with a root mean square of 3.93. On their own k-mesh, these sums have 0.63 states per eV and atom at the Fermi level.", "The resistivity times λ is 10.9 × 10⁻¹⁶ Ω m² in the ab plane and 38.1 along c, with a harmonic mean of 14.3."]}, "run_times": {"this_property": ["r²SCAN single point with band energies, 2 runs (8 atoms, 432 k-points): 22 s (bands at 72 k-points) and 30 s (bands at 132 k-points) on 4 vCPUs (AMD EPYC).", "r²SCAN single point with band energies, 5 runs (8 atoms, 432 k-points): from 15 s (bands at 320 k-points) to 30 s (bands at 735 k-points) on 16 vCPUs (AMD EPYC), summing to 1.8 min.", "BoltzTraP2, band interpolation and Boltzmann transport, 4 runs (8 atoms, 4 bands): from 4 s (72 irreducible k-points) to 8 s (735 irreducible k-points) on 4 vCPUs (AMD EPYC), summing to 21 s.", "Together these used 33 vCPU-minutes."]}}